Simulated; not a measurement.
{"formula": "Li2VO(P2O7)", "space_group": "P2_1/c", "property": "relaxed structure and formation energy", "method": {"name": "r²SCAN+U (U = 1 eV on V)", "program": "dft", "known_error": "On oxides and halides with a U in our tests, it missed measured formation enthalpies by 0.03 eV per atom and volumes by 1% on average. Its competing phases and elements may have used any of our builds. Put on one zero, their energies agreed within 0.13 meV per atom in nine of ten, but about one magnetic run in fifty ended in another state."}, "notes": ["The hull is built from a list of measured and predicted phases of these elements, in the same method. Most of those were relaxed by a learned potential and then loosely by DFT, which in a few left the potential's cell as it was.", "The energies of the metals with a U, and of O₂, F₂ and Cl₂, each have a shift that is fitted to measured formation enthalpies.", "A label such as Li1 counts that element's sites, in the structure's order.", "The formation energy is relative to bcc Li, V's fitted energy, black P (measured enthalpies usually start from red P or else from white P, which lies higher) and O₂'s fitted energy.", "In our tests on six oxides and oxyhalides of Ti or V with one d electron, the gap in r²SCAN with a U was 0.1 to 0.7 eV too narrow in three, but about 0.8 too wide in the three whose measured gaps are only 0.1 to 0.2 eV.", "r²SCAN+U can choose the wrong magnetic order, or give one to a crystal that really has none.", "A U can give moments to a compound with one d electron that really has none, as it does the metal SrVO₃, and VO₂, whose ions really pair."], "caution": "Some of these results are doubtful; see the notes after them.", "structure": {"cell": {"a": 7.442, "b": 12.5, "c": 6.177, "beta": 97.9}, "sites": [["Li", "4e", 0.0571, 0.1142, 0.4581], ["Li", "4e", 0.4038, 0.2429, 0.2997], ["V", "4e", 0.2745, 0.581, 0.7527], ["P", "4e", 0.1371, 0.1426, 0.9661], ["P", "4e", 0.3299, 0.5247, 0.2624], ["O", "4e", 0.0278, 0.6428, 0.7108], ["O", "4e", 0.1209, 0.0734, 0.1625], ["O", "4e", 0.1993, 0.5366, 0.0479], ["O", "4e", 0.2135, 0.2466, 0.5171], ["O", "4e", 0.278, 0.5992, 0.436], ["O", "4e", 0.3001, 0.0944, 0.8433], ["O", "4e", 0.4006, 0.6814, 0.8382], ["O", "4e", 0.4733, 0.0322, 0.2715]], "relaxed_in": "r²SCAN+U (U = 1 eV on V)", "before_relaxation": {"source": "a calculated one from the Materials Project", "space_group": "P2_1/c", "cell": {"a": 7.553, "b": 12.624, "c": 6.273, "beta": 97.9}, "sites": [["Li", "4e", 0.0554, 0.1151, 0.4567], ["Li", "4e", 0.4074, 0.2277, 0.304], ["V", "4e", 0.2742, 0.5799, 0.7483], ["P", "4e", 0.1392, 0.1423, 0.962], ["P", "4e", 0.3281, 0.5254, 0.2599], ["O", "4e", 0.027, 0.6416, 0.7102], ["O", "4e", 0.1265, 0.074, 0.16], ["O", "4e", 0.1999, 0.538, 0.0456], ["O", "4e", 0.214, 0.2469, 0.5114], ["O", "4e", 0.2742, 0.5994, 0.4314], ["O", "4e", 0.2988, 0.0936, 0.8378], ["O", "4e", 0.403, 0.6823, 0.8307], ["O", "4e", 0.4756, 0.0343, 0.2713]]}}, "values": {"formation_energy_eV_per_atom": -2.536, "energy_above_hull_meV_per_atom": 33, "band_gap_eV": 2.52, "gap_is_direct": false, "least_direct_gap_eV": 2.58, "density_g_per_cm3": 2.97, "volume_Å3_per_atom": 10.95, "magnetic_order": "antiferromagnetic", "kind_of_order_is_decided_in_this_method": true, "net_moment_μB_per_formula_unit": 0.0, "dimensions_of_bonding": 3, "is_polar": false, "nearest_neighbours_Å": {"P–O": 1.51, "V–O": 1.61, "Li–O": 2.01}, "neighbours": {"Li1": "5 O at 2.01 to 2.25 Å [1 more O at 2.79 Å]", "Li2": "6 O (4 at 2.02 to 2.21 and 2 at 2.61 to 2.69 Å) [1 more O at 3.02 Å]", "V": "6 O (1 at 1.61 and 5 at 1.97 to 2.27 Å) [VO₆ octahedron, uneven bonds, angles 76 to 103°]", "P1 and P2": "4 O at 1.51 to 1.63 Å", "O1": "1 P at 1.53 Å, 1 V at 1.98 Å (P–O–V 137°) and 1 Li at 2.25 Å", "O2": "1 P at 1.51 Å, 1 Li at 2.01 Å and 1 V at 2.27 Å", "O3": "1 P at 1.54 Å, 1 V at 2.06 Å and 2 Li at 2.14 and 2.20 Å", "O4": "1 P at 1.51 Å and 3 Li (1 at 2.03, 1 at 2.08 and 1 at 2.10 Å)", "O5": "1 P at 1.51 Å and 1 V at 1.97 Å (P–O–V 132°)", "O6": "2 P at 1.60 and 1.63 Å (129° apart) and 1 Li at 2.21 Å", "O7": "1 V at 1.61 Å and 2 Li at 2.02 and 2.61 Å", "O8": "1 P at 1.51 Å, 1 V at 2.04 Å (P–O–V 131°) and 1 Li at 2.69 Å"}, "shortest_distances_of_other_pairs_Å": {"Li–P": 2.76, "Li–Li": 3.04, "Li–V": 3.27}, "lowest_mixture_of_other_formulas": [{"formula": "LiVO(PO4)", "space_group": "Pnma", "share_of_atoms": 0.615, "formation_energy_eV_per_atom": -2.584, "structure_is_from": "the Materials Project"}, {"formula": "LiPO3", "space_group": "P2/c", "share_of_atoms": 0.385, "formation_energy_eV_per_atom": -2.547}], "energy_above_that_mixture_meV_per_atom": 33}, "notes_on_the_results": {"notes": ["DFT reaches this structure both by itself and after a learned potential has taken the relaxation's first steps. No distortion of lower symmetry was looked for, except any that an order of spins or orbitals brings, so the crystal may be unstable against one.", "Through its 5 O, Li1 shares edges with 1 Li and 2 V, and corners with 2 Li (Li–O–Li 107 to 120°) and 5 P. Through its 6 O, Li2 shares edges with 2 Li and 1 P, and corners with 2 Li (Li–O–Li 107 to 120°), 3 V and 3 P. Through its 6 O, V shares edges with 2 Li, and corners with 3 Li and 5 P. Through its 4 O, P1 shares an edge with 1 Li, and corners with 4 Li, 2 V and 1 P (P–O–P 129°). Through its 4 O, P2 shares corners with 4 Li, 3 V and 1 P (P–O–P 129°).", "Another structure of this formula, one from the Materials Project in space group P2_1/c too, lies 4 meV per atom above the crystal, which counts as a tie, and has nearly the same volume.", "Occupations of the d shells' natural orbitals, out of 1 for each spin, with U = 1 eV on V: V, majority 0.99, 0.37, 0.30, 0.27, 0.22 and minority 0.31, 0.23, 0.21, 0.20, 0.07.", "The electrons with a U may settle in several states, and this is the lowest that a search found in this cell.", "The band gap is indirect, from the zone-boundary point k = (0.5, 0, 0) to the zone-boundary point k = (0.5, 0, −0.5). The least direct gap lies at the zone-boundary point k = (0.5, 0, 0). Here k is in the reciprocal axes of the conventional cell."]}, "run_times": {"relaxation_and_ground_state": ["The learned potential PET-OMat, first guess at the structure, which DFT may not use (52 atoms): 12 s on 4 vCPUs (Intel Xeon).", "r²SCAN+U single point, 25 runs: from 10 s (52 atoms, 18 k-points, light settings) to 83 s (52 atoms, 72 k-points, spin-polarised) on 16 vCPUs (AMD EPYC), summing to 10 min.", "r²SCAN+U search for the lowest filling of the orbitals, 3 runs (52 atoms, 6 k-points, spin-polarised, light settings): 32 s to 2.1 min each on 4 vCPUs (AMD EPYC), summing to 4.6 min.", "r²SCAN+U relaxation, 2 runs (52 atoms, spin-polarised, 10 steps): 31 s (12 k-points) and 57 s (18 k-points) on 16 vCPUs (AMD EPYC).", "r²SCAN+U single point with band energies, 2 runs (52 atoms, 72 k-points, spin-polarised): 2.3 min (bands at 75 k-points) and 2.4 min (bands at 44 k-points) on 16 vCPUs (AMD EPYC).", "Together these used 4.7 vCPU-hours."]}}